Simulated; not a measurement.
{"formula": "NaPO3", "space_group": "P-1", "property": "point defect", "of": {"defect": "C on O's site", "site": ["O", "2i", 0.132, 0.9133, 0.2424]}, "method": {"name": "r²SCAN supercell at one k-point, searched from several starting structures in PBEsol, relaxed in VASP, given its energies by single points in our DFT code, corrected for its size, and set against HSE06's band edges", "program": "VASP 6.6.1 for the supercells' structures, with our DFT code for their energies, our DFT code for the band edges and the permittivity, and pydefect 0.10.1 for the correction", "known_error": "Twenty-four acceptors' levels were 0.26 eV from measured ones on average, and mostly too deep; formation energies were 0.5 eV off for Schottky and Frenkel pairs, nearly all in halides, and a like calculation of neutral oxygen vacancies was 0.8 eV off. All those tests but the oxygen vacancies' had VASP's energies for the supercells, and not our DFT code's. The cells weren't relaxed again in our DFT code, which would usually change the energies only slightly. A capture's relaxation and emission peak are more sensitive to that."}, "notes": ["The remaining notes are on the crystal's structure and ground state.", "The gap in r²SCAN is typically 20 to 30% too narrow, by our tests."], "caution": "Some of these results are doubtful; see the notes after them.", "values": {"host_band_gap_eV": 7.2, "stable_charges": [2, 0, -1, -2], "transition_levels": [{"charges": "+2/0", "above_valence_band_eV": 2.33, "below_conduction_band_eV": 4.87}, {"charges": "0/-1", "above_valence_band_eV": 3.77, "below_conduction_band_eV": 3.43}, {"charges": "-1/-2", "above_valence_band_eV": 5.52, "below_conduction_band_eV": 1.68}], "formation_energy_with_fermi_level_at_valence_band_top_eV": {"+2": null, "+1": 1.71, "0": 3.86, "-1": 7.63, "-2": 13.15}, "formation_energy_with_fermi_level_in_mid_gap_eV": 3.86, "growth_for_these_energies": {"favours_the_defect": "most", "chemical_potentials_from_elements_at_0_K_eV": {"C": 0.0, "O": -3.32}, "in_equilibrium_with": ["elemental C", "elemental P", "solid Na₅P₃O₁₀ from the Materials Project"]}, "unpaired_electrons": {"+2": null, "0": 2, "-1": 1, "-2": 0}}, "structure": {"cell": {"a": 7.017, "b": 7.066, "c": 7.832, "alpha": 93.61, "beta": 103.12, "gamma": 90.01}, "sites": [["Na", "2i", 0.0551, 0.2516, 0.2799], ["Na", "2i", 0.256, 0.4769, 0.0148], ["Na", "2i", 0.4215, 0.7434, 0.7017], ["P", "2i", 0.0405, 0.7369, 0.3187], ["P", "2i", 0.2806, 0.9461, 0.1162], ["P", "2i", 0.3792, 0.2644, 0.6784], ["O", "2i", 0.0431, 0.5623, 0.2016], ["O", "2i", 0.1271, 0.7334, 0.5099], ["O", "2i", 0.132, 0.9133, 0.2424], ["O", "2i", 0.1772, 0.1839, 0.7105], ["O", "2i", 0.2424, 0.8062, 0.962], ["O", "2i", 0.2755, 0.1541, 0.0956], ["O", "2i", 0.3658, 0.2694, 0.4873], ["O", "2i", 0.4415, 0.4381, 0.7968], ["O", "2i", 0.4893, 0.9124, 0.247]], "relaxed_in": "r²SCAN", "starting_structure": "a calculated one from the Materials Project"}, "ground_state": {"method": "r²SCAN", "program": "our DFT code", "energy_above_hull_meV_per_atom": 0, "magnetic_order": "none"}, "notes_on_the_results": {"notes": ["Charges from +2 to −2 were calculated, in a supercell of 90 atoms whose images lie 10.0 Å apart. There, at one mean-value k-point, away from Γ, VASP relaxed 19 defect structures with PBEsol, and then, with r²SCAN, the best at each charge that the defect held. A relaxation stops, often at its first step in the second functional, once it is predicted to gain under 4 meV more in the first or 8 meV in the second, and that gain is counted. One that runs out of steps may have up to 50 meV left. The size correction (after Kumagai and Oba) uses a static permittivity of 4.6 to 5.8 by axis. Of three sites it is on the one that is lowest at a charge of −2, by 2.90 and 3.12 eV in PBEsol. Its other charges were started only there, and on another site its levels may differ. Of the nine sites that O has, only three were calculated.", "Aligned by the mean electrostatic potential, HSE06's valence-band top lies 0.85 eV below r²SCAN's, and its conduction-band bottom 0.33 eV above r²SCAN's, whose gap is 6.02 eV with the supercell's settings. Unless it is said below, a deep level stays put while those edges move, so its depth changes by that edge's shift.", "The formation energies and levels are from single points in our DFT code with r²SCAN, at the same k-point, on the structures that VASP relaxed: the perfect cell's and the defect's at charges of +2, +1, 0, −1 and −2. The elements' energies are our DFT code's too, as the chemical potentials are. The structures, the spins, the orbitals that decide which states count and the relaxation that follows a capture are VASP's. So are r²SCAN's own gap and band edges above, and the energy by which the perfect crystal traps a carrier, which therefore compares only roughly with the energies here.", "The level (+2/0) takes more than one electron at once (negative U), and there the charge +1 lies 0.18 eV higher.", "At a charge of −2, it has 2 P at 1.64 Å and 1 Na at 2.47 Å, where O had 2 P at 1.61 Å and 1 Na at 2.46 Å, and lies 0.5 Å off the site. At a charge of −1, with one unpaired electron and 68% of the atoms' spin on one C, it has 2 P at 1.67 Å and 1 Na at 2.44 Å, where O had 2 P at 1.61 Å and 1 Na at 2.46 Å. At a charge of 0, with two unpaired electrons and 69% of the atoms' spin on one C, it has 2 P at 1.73 Å, where O had 2 P at 1.61 Å. At a charge of +2, it has 1 O at 1.20 Å, where O had 2 P at 1.61 Å (of which 2 P are now 1.84 to 1.87 Å away), and lies 0.6 Å off the site, and one P atom has moved 1.5 Å off its site.", "O₂ is taken as no richer than at 1000 K and 1 bar, and all else is at 0 K. With the Fermi level near enough to the valence-band top, or less than 0.63 eV below the conduction-band bottom, its energy is below zero, so it would form until it had pushed the Fermi level back.", "By this method, the last electron at a charge of −2 is bound hardly more deeply, if at all, than one that traps itself in the perfect crystal, which gains 1.59 eV with its self-interaction avoided. So it may belong or pass to the host, and that charge may not be stable. Each charge's spin was chosen at a k-point that splits degenerate levels, and in PBEsol unless another came close there, so a higher one may be the true one. Only the nearest neighbours are listed, so longer bonds may be left out. HSE06 often makes so wide a gap too narrow, by a few tenths of an eV or, in the widest, by over 2 eV, so levels may lie further from one edge or both than is given, and one just inside the true gap may be missed. The edges' error also passes into the formation energies of charged states, and of those with a shallow or localised carrier.", "With two or more holes, this defect may have a lower structure than the search found, since the atoms around it can then bond or move in more ways than were tried. So the values that this is likeliest to change aren't given, and the others are for the structures that were found."]}, "run_times": {"this_property": ["Our DFT code, r²SCAN single point (30 atoms, 24 k-points): 26 s on 4 vCPUs (Intel Xeon Platinum 8259CL).", "Our DFT code, HSE06 single point with band energies (30 atoms, 18 k-points, bands at 1 k-point): 1.8 min on 16 vCPUs (AMD EPYC).", "Our DFT code, r²SCAN single point with band energies (30 atoms, 48 k-points, bands at 4 k-points): 10 s on 16 vCPUs (AMD EPYC).", "Our DFT code, r²SCAN DFPT Γ-point phonons, permittivity and Born charges with their ground state (30 atoms, 24 k-points, further k-points of its own for the field's response): 53 s on 16 vCPUs (AMD EPYC).", "pydefect, finite-size charge corrections, 19 runs: 2 to 4 s each on 4 vCPUs (AMD EPYC), summing to 57 s.", "Our DFT code, r²SCAN single point, 6 runs (90 atoms, 1 k-point): from 38 s to 2.8 min (spin-polarised, charged cell) on 4 vCPUs (Intel Xeon), summing to 11 min.", "Its runs, timed or not, include those on the perfect crystal, and any on an element, but not those behind its hull of competing phases."]}}